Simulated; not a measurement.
{"formula": "BiF3", "space_group": "Pnma", "property": "Seebeck coefficient against doping and temperature", "of": {"carriers": "electrons"}, "method": {"name": "Boltzmann equation at a constant relaxation time, on r²SCAN's bands with spin–orbit coupling", "program": "The DFT code and BoltzTraP2 26.3.1"}, "notes": ["BoltzTraP2 interpolated the bands from 215 k-points that symmetry leaves distinct, and misses further points near the edges by about 1 meV.", "Each mass is that of one parabolic band with as many electrons and the same conductivity or Seebeck coefficient.", "The values without an axis are for grains of all orientations side by side.", "While one sign of carrier conducts, the coefficient depends on how the relaxation time changes with energy, and not on its length. The second set of values has scattering in proportion to the density of states, which in doped crystals missed measurements by more, nearly always falling short, and sometimes had the wrong sign.", "Doping only moves the Fermi level in the static crystal's bands, which is crude at 10²¹ per cm³. Phonon drag and polarons are left out, and whether the crystal can be so doped or so heated isn't calculated.", "The remaining notes are on the crystal's structure and ground state.", "Without spin–orbit coupling, the gap in r²SCAN of a compound of Pb, Bi or Po can be far wider than the real one, as it is in PbTe and Bi₂Te₃.", "With spin–orbit coupling a gap in r²SCAN is usually too narrow, so it needn't be nearer the real one than the gap without."], "caution": "Some of these results are doubtful; see the notes after them.", "structure": {"cell": {"a": 6.554, "b": 7.05, "c": 4.814}, "sites": [["Bi", "4c", 0.1373, 0.25, 0.0358], ["F", "4c", 0.4633, 0.25, 0.8759], ["F", "8d", 0.1641, 0.5593, 0.8592]], "relaxed_in": "r²SCAN", "starting_structure": "a calculated one from the Materials Project"}, "values": {"net_doping_per_cm3": [1e+18, 1e+19, 1e+20, 1e+21], "seebeck_coefficient_microvolt_per_K": {"300 K": [-701, -503, -306, -127], "600 K": [-776, -578, -380, -187], "900 K": [-810, -611, -413, -215]}, "seebeck_coefficient_with_scattering_by_density_of_states_microvolt_per_K": {"300 K": [-644, -446, -253, -95], "600 K": [-746, -548, -351, -168], "900 K": [-795, -597, -399, -207]}, "seebeck_coefficient_by_axis_microvolt_per_K": {"a": {"300 K": [-718, -520, -324, -139], "600 K": [-782, -584, -386, -188], "900 K": [-809, -610, -412, -212]}, "b": {"300 K": [-677, -479, -282, -99], "600 K": [-755, -557, -359, -169], "900 K": [-796, -598, -400, -204]}, "c": {"300 K": [-706, -508, -312, -136], "600 K": [-790, -591, -394, -201], "900 K": [-824, -625, -427, -229]}}, "conductivity_over_relaxation_time_1e18_per_ohm_m_s": {"300 K": [0.011, 0.11, 1.1, 9.2], "600 K": [0.0085, 0.085, 0.84, 7.8], "900 K": [0.0072, 0.072, 0.71, 6.8]}, "conductivity_over_relaxation_time_by_axis_1e18_per_ohm_m_s": {"a": {"300 K": [0.013, 0.13, 1.3, 12], "600 K": [0.011, 0.11, 1.1, 11], "900 K": [0.0097, 0.097, 0.97, 9.2]}, "b": {"300 K": [0.012, 0.12, 1.1, 8.1], "600 K": [0.0073, 0.073, 0.72, 6.2], "900 K": [0.0057, 0.057, 0.56, 5.2]}, "c": {"300 K": [0.0082, 0.082, 0.8, 7.0], "600 K": [0.0068, 0.068, 0.67, 6.4], "900 K": [0.0061, 0.061, 0.61, 5.9]}}, "fermi_level_above_the_conduction_band_bottom_eV": {"300 K": [-0.15, -0.09, -0.03, 0.05], "600 K": [-0.36, -0.24, -0.12, 0.02], "900 K": [-0.58, -0.4, -0.22, -0.03]}, "conductivity_mass_in_electron_masses": {"300 K": [2.6, 2.6, 2.6, 3.1], "600 K": [3.3, 3.3, 3.3, 3.6], "900 K": [3.9, 3.9, 3.9, 4.2]}, "seebeck_mass_in_electron_masses": {"300 K": [5.0, 5.0, 5.0, 4.8], "600 K": [4.5, 4.5, 4.5, 4.3], "900 K": [3.9, 3.9, 3.8, 3.6]}, "highest_power_factor_over_relaxation_time_1e10_W_per_m_K2_s": {"300 K": 16, "600 K": 27, "900 K": 31}, "doping_at_that_power_factor_per_cm3": {"300 K": 6e+20, "600 K": 1e+21, "900 K": 1e+21}, "seebeck_coefficient_at_that_power_factor_microvolt_per_K": {"300 K": -165, "600 K": -187, "900 K": -215}, "gap_of_these_bands_eV": 4.22}, "ground_state": {"method": "r²SCAN", "program": "dft", "energy_above_hull_meV_per_atom": 0, "magnetic_order": "none"}, "notes_on_the_results": {"notes": ["The bands have a gap of 4.22 eV, against a gap of 5.32 eV without spin–orbit coupling.", "Within 0.3 eV of their bottom, the conduction bands have minima at a point near k = (0, 0.25, 0.21) (4 valleys), at the zone-boundary point k = (0, 0.5, 0.5) (one valley, 0.11 eV higher) and at Γ (one valley, 0.27 eV higher). Here k is in the reciprocal axes of the conventional cell. Valleys with a barrier of under 15 meV between them count as one.", "The highest power factor is sought among the dopings of 10¹⁷ to 10²¹ per cm³ that give the coefficient the carriers' own sign, and leave the Fermi level within 0.5 eV of the gap. At 600 and 900 K it is still rising at one of those limits."], "on_the_method": {"known_error": "In our only tests with gaps over 1 eV in r²SCAN, on three oxides and TiCoSb, whose gaps reach 2.2 eV, it fell short of all 14 measured coefficients, typically by a third."}}, "run_times": {"this_property": ["r²SCAN+SOC single point with band energies, 2 runs (16 atoms, 48 k-points): 18 s (bands at 45 k-points) and 48 s (bands at 202 k-points) on 16 vCPUs (AMD EPYC).", "BoltzTraP2, band interpolation and Boltzmann transport (16 atoms, 8 bands, 215 irreducible k-points): 4 s on 4 vCPUs (AMD EPYC).", "BoltzTraP2, band interpolation and search for valleys (16 atoms, 8 bands, 215 irreducible k-points): 2 s on 4 vCPUs (AMD EPYC).", "Together these used 18 vCPU-minutes."]}}